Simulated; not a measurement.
{"formula": "Pu4Fe3Al16", "space_group": "P4/mmm", "property": "a calculation that gave no result", "of": {"calculation": "a swap", "settings": {"elements": "metals"}}, "method": {"name": "a swap, for the crystal as relaxed in r²SCAN", "program": "dft"}, "notes": ["The remaining notes are on the crystal's structure and ground state.", "r²SCAN puts the magnetic metals Cr, Fe and Co too low in energy beside many of their compounds, so one that has been made can seem unstable, most of all where that element is among its competing phases.", "A partly filled 5f shell has several states in r²SCAN, and a calculation can end in one that is up to 0.1 eV per atom above the lowest, with another gap and another ranking of the magnetic orders. In our tests, r²SCAN's volumes for metals with moments on plutonium ran from 6% too small to 10% too large.", "The ground state's moments on plutonium are the spins alone, without the orbital moments that spin–orbit coupling brings. The real moments on plutonium, and their order, may be quite different, and in many such metals they vanish.", "DFT can miss strong correlation in the 5f bands of plutonium, so the real states at the Fermi level may be quite different.", "r²SCAN can give a metal moments that are too large, or that the real one lacks, and can choose the wrong order."], "caution": "The crystal's structure or ground state is in some doubt; see the notes after the results.", "structure": {"cell": {"a": 6.048, "c": 11.167}, "sites": [["Pu", "4i", 0, 0.5, 0.1913], ["Fe", "1a", 0, 0, 0], ["Fe", "2e", 0, 0.5, 0.5], ["Al", "2g", 0, 0, 0.2116], ["Al", "2h", 0.5, 0.5, 0.1926], ["Al", "4j", 0.2754, 0.2754, 0], ["Al", "8r", 0.2517, 0.2517, 0.3809]], "relaxed_in": "r²SCAN", "starting_structure": "a calculated one from the Alexandria database"}, "ground_state": {"method": "r²SCAN", "program": "dft", "energy_above_hull_meV_per_atom": 19, "magnetic_order": "ferrimagnetic"}, "notes_on_the_results": {"notes": ["It was stopped before it finished.", "The remaining notes are on the crystal's structure and ground state.", "In its magnetic order, a distortion shifts atoms by up to 0.01 Å, which is averaged out in the structure that is given."]}, "run_times": {"this_calculation": ["The learned potential PET-OMat, relaxations of a supercell with an antisite pair (92 atoms, 26 defect positions): 3.0 min on 16 vCPUs (AMD EPYC).", "r²SCAN relaxation in a fixed cell, with its SCF unconverged, 10 runs (92 atoms, 3×3×3 k-mesh, spin-polarised): from 22 min to 1.9 h on 16 vCPUs, summing to 13 h.", "r²SCAN single point, 2 runs (23 atoms, spin-polarised): 47 s (108 k-points) and 2.0 min (384 k-points) on 16 vCPUs (AMD EPYC).", "r²SCAN single point, 2 runs (92 atoms, 3×3×3 k-mesh, spin-polarised): 57 min to 2.6 h each on 32 vCPUs (Intel Xeon).", "r²SCAN relaxation in a fixed cell, 4 runs (92 atoms, 3×3×3 k-mesh, spin-polarised): from 3.5 h (6 steps) to 5.1 h (7 steps) on 32 vCPUs (Intel Xeon), summing to 17 h.", "r²SCAN relaxation in a fixed cell, 2 runs (92 atoms, 3×3×3 k-mesh, spin-polarised, 6 steps): 3.2 to 5.7 h each on 16 vCPUs (Intel Xeon).", "r²SCAN single point, with its SCF unconverged, 5 runs (92 atoms, 3×3×3 k-mesh, spin-polarised): 24 to 94 min each on 16 vCPUs (Intel Xeon), summing to 4.8 h.", "r²SCAN relaxation in a fixed cell, out of memory (92 atoms, 3×3×3 k-mesh, spin-polarised): 5 s on 32 vCPUs (Intel Xeon).", "Together these used 1091 vCPU-hours."]}}